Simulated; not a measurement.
{"formula": "YIrH6", "space_group": "R-3m", "property": "band gap under pressure", "method": {"name": "r²SCAN, from cells of slightly less and more volume with the shape and atoms relaxed, at 0 K", "program": "dft", "known_error": "In our tests of r²SCAN on nine mostly stiff crystals without moments, the gap's dE/d ln V was on average 1.0 eV from the measured one and its dE/dP 7 meV per GPa, though a soft crystal's error per GPa can be many times that."}, "notes": ["The slopes leave out spin–orbit coupling, which can change them.", "The remaining notes are on the crystal's structure and ground state.", "The gap in r²SCAN is typically 20 to 30% too narrow, by our tests.", "With spin–orbit coupling a gap in r²SCAN is usually too narrow, so it needn't be nearer the real one than the gap without."], "caution": "Some of these results are doubtful; see the notes after them.", "values": {"gap_slope_with_pressure_meV_per_GPa": -15.9, "gap_slope_with_log_volume_eV": 1.36, "least_direct_gap_slope_with_log_volume_eV": -0.67, "hydrostatic_bulk_modulus_GPa": 85.5}, "structure": {"cell": {"a": 4.45, "c": 11.692}, "sites": [["Y", "3a", 0, 0, 0], ["Ir", "3b", 0, 0, 0.5], ["H", "18h", 0.1563, 0.8437, 0.2452]], "relaxed_in": "r²SCAN", "starting_structure": "a calculated one, made by putting other elements into a structure from the Materials Project or the Crystallography Open Database and relaxing it with the learned potential PET-OMat"}, "ground_state": {"method": "r²SCAN", "program": "dft", "energy_above_hull_meV_per_atom": 0, "band_gap_eV": 2.36, "band_gap_with_spin_orbit_eV": 2.1, "magnetic_order": "none"}, "notes_on_the_results": {"notes": ["With 2% less and more volume (steps of 0.02 in ln V), and the shape and atoms relaxed, the pressure changes by +1.78 and −1.64 GPa, which is a bulk modulus of 85.5 GPa. Each 1% of volume changes a by 0.31% and c by 0.37%.", "The r²SCAN gap changes by −29 meV when squeezed and by +26 meV when stretched, so dE/d ln V is 1.36 eV and dE/dP is −15.9 meV per GPa.", "The least direct gap changes by +13 meV when squeezed and by −14 meV when stretched, so its dE/d ln V is −0.67 eV and its dE/dP is 7.8 meV per GPa.", "A slope of under 1 eV in the volume is within the method's error, so even its sign is unsure."]}, "run_times": {"this_property": ["r²SCAN relaxation in a fixed cell, 5 runs (8 atoms, 9×9×9 k-mesh): from 4 s (1 step) to 8 s (3 steps) on 16 vCPUs (Intel Xeon), summing to 30 s.", "r²SCAN single point with band energies, 3 runs (8 atoms, 5×5×5 k-mesh, bands at 52 k-points): 4 s each on 4 vCPUs (Intel Xeon), summing to 12 s.", "Together these used 8.8 vCPU-minutes."]}}